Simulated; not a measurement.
{"formula": "La4AsP2S", "space_group": "Imma", "property": "optical response and colour of a metal", "method": {"name": "r²SCAN+rVV10", "program": "dft", "known_error": "In our tests on 21 metals, its reflectance near 633 nm missed the measured one by 4 percentage points in the median, but by 19 to 28 in copper, TiN and AuAl₂, and in an earlier test by 38 in VN."}, "notes": ["The spectrum is that of independent particles, without local fields or spin–orbit coupling. The free electrons' damping isn't calculated, but taken as 0.1 eV. The transitions between bands are smeared by 0.1 eV, and their lifetimes, which would smooth peaks and dips, are left out.", "A reflectance is a flat surface's at normal incidence, and the colour is that of its mirror reflection in daylight. They and ε are means over polarisations. The film is free-standing and has that mean ε, and the sunlight is AM1.5G. The sphere is far smaller than the wavelength, and a value for a range is a mean over photon energy.", "r²SCAN+rVV10 misplaces the f levels of La, so the transitions from or to them are unreliable.", "The lowest plasmon is taken as the first energy at which ε₁ rises through zero with an ε₂ under 2, or under 5 if that zero is sharp. The strongest peak of energy loss can lie far higher."], "structure": {"cell": {"a": 8.538, "b": 8.543, "c": 12.064}, "sites": [["La", "8h", 0, 0.0038, 0.7515], ["La", "8i", 0.2458, 0.25, 0.998], ["As", "4c", 0.25, 0.25, 0.25], ["P", "4a", 0, 0, 0], ["P", "4d", 0.25, 0.25, 0.75], ["S", "4b", 0, 0, 0.5]], "relaxed_in": "r²SCAN+rVV10", "starting_structure": "a calculated one from the Alexandria database"}, "values": {"unscreened_plasma_energy_of_free_electrons_eV": 3.37, "polarisation_of_plasmon_and_onset": "none, as they are those of the mean ε", "lowest_plasmon_eV": 1.08, "interband_onset_eV": null, "width_of_clear_window_above_plasmon_eV": 0.37, "reflectance_percent": {"450 nm": 29, "550 nm": 30, "633 nm": 29, "650 nm": 29}, "permittivity_at_633_nm": {"ε1": 8.9, "ε2": 5.3}, "interband_ε2": {"0.5 eV": 1.3, "0.75 eV": 0.41, "1 eV": 0.26, "1.25 eV": 0.38, "1.5 eV": 1.3, "2 eV": 5.4, "3 eV": 6.3, "5 eV": 7.3}, "colour_CIELAB": {"L*": 61, "a*": 0, "b*": 1, "C*": 1}, "sunlight_absorbed_by_an_opaque_piece_percent": 67, "daylight_through_a_10_nm_film_percent": 51, "width_of_hyperbolic_range_eV": 0.0, "absorption_of_a_small_sphere_in_water_um2_per_um3": {"400 to 700 nm": 9.9, "700 to 1350 nm": 9.2}, "mean_interband_ε2_from_800_to_2500_nm": 0.57}, "ground_state": {"method": "r²SCAN+rVV10", "program": "dft", "energy_above_hull_meV_per_atom": 5, "magnetic_order": "none"}, "notes_on_the_results": {"notes": ["With the transitions between bands, the lowest plasmon lies at 1.08 eV, where the mean ε₁ rises through zero and ε₂, with the free electrons' part, is 1.1. By axis, the lowest plasmons are: 1.07 eV along a, 1.07 eV along b and 1.08 eV along c.", "Up to 8 eV, the mean ε₂ of the transitions between bands has local peaks of 10 at 4.3 eV and 8.9 at 6.4 eV. It is already over 1 at 0.3 eV, the lowest energy that is looked at, so no onset is given. But it falls under 1 higher up. Counting only energies below 5 eV, it stays there longest from 0.55 eV, and that stretch ends at 1.44 eV. It stays under 1 from the plasmon up to 1.44 eV, which is a clear window of 0.37 eV.", "At 633 nm, depending on the polarisation, it reflects 28% along a, 29% along b and 30% along c, a contrast of 2 points.", "Between 0.5 and 5 eV, a small sphere of it in water absorbs with its most prominent peak at 0.94 eV, where its cross-section for each volume is 61 μm² per μm³ and ε is −3.4 + 1.6i for the polarisation that absorbs most. The sphere's plasmon needs ε₁ near −3.5 and a small ε₂.", "From 6.46 eV to 6.75 eV, ε₁ is negative for one polarisation and positive for another. But to count as hyperbolic it has to be larger in size than ε₂ in both, and no such range is 0.05 eV wide. Within that stretch it comes nearest at 6.52 eV, where ε is 0.60 + 8.2i along a, 0.64 + 9.1i along b and −0.69 + 8.8i along c."]}, "run_times": {"this_property": ["r²SCAN+rVV10 single point with independent-particle optics (16 atoms, 5×5×5 k-mesh, 293 bands, k·p interpolation between the k-points): 98 s on 16 vCPUs (AMD EPYC)."]}}